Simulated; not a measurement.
{"formula": "MgIn2Te4", "space_group": "R-3m", "property": "spin–orbit splittings at the band edges", "method": {"name": "r²SCAN with spin–orbit coupling", "program": "dft", "known_error": "In our tests on 11 semiconductors with no atom heavier than tellurium, r²SCAN's split-off energies were typically 5% under the measured ones (in Carrier and Wei, arXiv:cond-mat/0403409), while its gaps are usually too narrow, and its spin splittings have had only one test against measurement (Sakano et al., arXiv:1205.3005)."}, "notes": ["The bands, and so the gap, were made self-consistent with spin–orbit coupling, with no atom moved.", "The crystal has an inversion, which with time reversal keeps every level twofold, so no band's spins are split.", "The remaining notes are on the crystal's structure and ground state.", "Without spin–orbit coupling, a narrow gap in r²SCAN+rVV10 of a compound of Sb, Te, Hg or Tl can be too wide as well as too narrow.", "With spin–orbit coupling a gap in r²SCAN+rVV10 is usually too narrow, so it needn't be nearer the real one than the gap without."], "caution": "The crystal's structure or ground state is in some doubt; see the notes after the results.", "structure": {"cell": {"a": 4.381, "c": 43.156}, "sites": [["Mg", "3a", 0, 0, 0], ["In", "6c", 0, 0, 0.2365], ["Te", "6c", 0, 0, 0.1275], ["Te", "6c", 0, 0, 0.2993]], "relaxed_in": "r²SCAN+rVV10", "starting_structure": "a guess, made by putting other elements into a known structure and scaling its cell"}, "values": {"r²SCAN_gap_without_the_coupling_eV": 0.66, "r²SCAN_gap_with_the_coupling_eV": 0.45, "valence_top_at": "Γ", "conduction_bottom_at": "Γ", "valence_spin_splitting_meV": 0, "valence_spin_splitting_coefficient_α_eV_Å": 0, "conduction_spin_splitting_meV": 0, "conduction_spin_splitting_coefficient_α_eV_Å": 0}, "ground_state": {"method": "r²SCAN+rVV10", "program": "dft", "energy_above_hull_meV_per_atom": 11, "magnetic_order": "none"}, "notes_on_the_results": {"notes": ["Without the coupling, neither edge is a threefold level that lies clear of the other bands, so no split-off energy is given.", "The remaining notes are on the crystal's structure and ground state.", "The crystal lies 11 meV per atom above another structure of this formula, one from the Materials Project in space group I-4."]}, "run_times": {"this_property": ["r²SCAN single point, 2 runs (7 atoms): 6 s (49 k-points) and 8 s (196 k-points) on 4 vCPUs (Intel Xeon).", "r²SCAN single point with band energies, 3 runs (7 atoms, 98 k-points): from 8 s (bands at 11 k-points) to 22 s (bands at 60 k-points) on 4 vCPUs (Intel Xeon), summing to 42 s.", "r²SCAN+SOC single point with band energies (7 atoms, 100 k-points, with a search for the band edges over many further k-points): 13 s on 16 vCPUs (AMD EPYC).", "Together these used 7.2 vCPU-minutes."]}}